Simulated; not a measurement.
{"material": "amorphous Lu₀.₆Zr₀.₄O₁.₇ on GaN", "family": "amorphous insulators on GaN and silicon carbide", "design": {"channel": "GaN", "host": "Lu", "guest": "Zr", "share": 0.4, "nitrogen": 0}, "what": "one periodic stack of amorphous Lu₀.₆Zr₀.₄O₁.₇ and GaN(0001), with two interfaces", "formula": "Ga120Lu24Zr16H18N120O77", "method": "Quenched from the melt with the learned potential PET-MAD, and partly relaxed in r²SCAN with the channel's inner planes held. The barriers use this stack's line-up, HSE06 edges for the channel, and dielectric-dependent PBE0 edges for the vibrating glass. The channel is two mirrored halves, whose backs are capped with hydrogen and face each other across a gap.", "check_against_measurements": {"summary": "Barriers for holes were compared with 18 photoemission values from three groups, mostly of simple oxides on GaN. A change of insulator within one group's values was 0.63 eV off, against 1.03 eV for predicting no change, but among the metal oxides alone it was hardly better than predicting no change. Barriers for electrons failed the same check (1.6 eV off, no better than no change), and oxynitrides, the interface's own dipole and the other properties are unchecked.", "properties": {"barrier for holes": {"bar": "missed, with an error in a change of 0.63 eV, where 0.5 was allowed and predicting no change gives 1.03", "least_change_taken_as_resolved": "0.65 eV"}}, "failed": {"barrier for electrons": "an error in a change of 1.63 eV, against a bar of 0.50 and 1.60 for predicting no change"}}, "known_limit": "Against 12 measured cases on GaN and SiC, ten of this method's conduction edges were within about 0.8 eV, as often high as low. MgO's was about 3 eV too low, and that of an oxide of Al and Ti 1.5 eV too high. So a change in the barrier for electrons between insulators was no better than predicting none.", "caveats": ["By our own rule, a cell is partly crystallised if its cations' strongest Bragg peak is over half a perfect crystal's. Glassy ones have 0.15 to 0.4 of it, and some lie between.", "The hybrid's gaps of these glasses can miss those of real films by about 2 eV either way. Silica's is 9.9 eV against a measured 8.9 (Afanas'ev and Stesmans, 2000), and MgO's barriers on GaN are 2.3 eV for holes and 0.1 for electrons, against a measured 1.2 and 2.8 (Supardan and colleagues, 2019)."], "quench_ps": 13.8, "partly_crystallised": false, "strongest_bragg_peak_of_the_cations": 0.224, "barriers_ev": {"electrons": 1.904, "holes": 0.695}, "r2scan_gap_at_one_k_point_ev": 2.209, "largest_force_left_ev_angstrom": 0.075, "structure_from_learned_potential": {"lattice_angstrom": [[9.567, 5.524, 0.0], [-9.567, 5.524, 0.0], [0.0, 0.0, 46.901]], "sites_fractional": [["Ga", 0.0025, 0.5051, 0.599], ["Ga", 0.1694, 0.8349, 0.5967], ["Ga", 0.0021, 0.9991, 0.5971], ["Ga", 0.1611, 0.3298, 0.5963], ["Ga", 0.3321, 0.6663, 0.5959], ["Ga", 0.3339, 0.1694, 0.6], ["Ga", 0.5013, 0.5002, 0.5978], ["Ga", 0.6661, 0.8335, 0.5906], ["Ga", 0.496, 0.0021, 0.6023], ["Ga", 0.6649, 0.3335, 0.5979], ["Ga", 0.8376, 0.6693, 0.5986], ["Ga", 0.8362, 0.1668, 0.5978], ["N", 0.1673, 0.6682, 0.5834], ["N", 0.3354, 0.0038, 0.585], ["N", 0.1677, 0.1656, 0.5842], ["N", 0.3329, 0.4983, 0.5843], ["N", 0.5006, 0.8384, 0.5851], ["N", 0.4997, 0.3341, 0.5845], ["N", 0.6686, 0.6674, 0.5842], ["N", 0.8348, 0.9998, 0.584], ["N", 0.6649, 0.1633, 0.586], ["N", 0.8316, 0.501, 0.5847], ["N", 0.0017, 0.8334, 0.5838], ["N", 0.9981, 0.3356, 0.5836], ["Ga", 0.1656, 0.6663, 0.5423], ["Ga", 0.3342, 0.0012, 0.5434], ["Ga", 0.1679, 0.1666, 0.5428], ["Ga", 0.3333, 0.4993, 0.5427], ["Ga", 0.4984, 0.835, 0.5423], ["Ga", 0.4997, 0.3327, 0.543], ["Ga", 0.6671, 0.6648, 0.542], ["Ga", 0.8355, 0.002, 0.5418], ["Ga", 0.6658, 0.1657, 0.5437], ["Ga", 0.8332, 0.4998, 0.5432], ["Ga", 0.0002, 0.833, 0.5425], ["Ga", 0.9998, 0.3343, 0.5426], ["N", 0.0, 0.5, 0.5292], ["N", 0.1667, 0.8333, 0.5292], ["N", 0.0, 0.0, 0.5292], ["N", 0.1667, 0.3333, 0.5292], ["N", 0.3333, 0.6667, 0.5292], ["N", 0.3333, 0.1667, 0.5292], ["N", 0.5, 0.5, 0.5292], ["N", 0.6667, 0.8333, 0.5292], ["N", 0.5, 0.0, 0.5292], ["N", 0.6667, 0.3333, 0.5292], ["N", 0.8333, 0.6667, 0.5292], ["N", 0.8333, 0.1667, 0.5292], ["Ga", 0.0, 0.5, 0.4875], ["Ga", 0.1667, 0.8333, 0.4875], ["Ga", 0.0, 0.0, 0.4875], ["Ga", 0.1667, 0.3333, 0.4875], ["Ga", 0.3333, 0.6667, 0.4875], ["Ga", 0.3333, 0.1667, 0.4875], ["Ga", 0.5, 0.5, 0.4875], ["Ga", 0.6667, 0.8333, 0.4875], ["Ga", 0.5, 0.0, 0.4875], ["Ga", 0.6667, 0.3333, 0.4875], ["Ga", 0.8333, 0.6667, 0.4875], ["Ga", 0.8333, 0.1667, 0.4875], ["N", 0.1667, 0.6667, 0.4738], ["N", 0.3333, 1.0, 0.4738], ["N", 0.1667, 0.1667, 0.4738], ["N", 0.3333, 0.5, 0.4738], ["N", 0.5, 0.8333, 0.4738], ["N", 0.5, 0.3333, 0.4738], ["N", 0.6667, 0.6667, 0.4738], ["N", 0.8333, 1.0, 0.4738], ["N", 0.6667, 0.1667, 0.4738], ["N", 0.8333, 0.5, 0.4738], ["N", 0.0, 0.8333, 0.4738], ["N", 1.0, 0.3333, 0.4738], ["Ga", 0.1667, 0.6667, 0.4321], ["Ga", 0.3333, 1.0, 0.4321], ["Ga", 0.1667, 0.1667, 0.4321], ["Ga", 0.3333, 0.5, 0.4321], ["Ga", 0.5, 0.8333, 0.4321], ["Ga", 0.5, 0.3333, 0.4321], ["Ga", 0.6667, 0.6667, 0.4321], ["Ga", 0.8333, 1.0, 0.4321], ["Ga", 0.6667, 0.1667, 0.4321], ["Ga", 0.8333, 0.5, 0.4321], ["Ga", 0.0, 0.8333, 0.4321], ["Ga", 1.0, 0.3333, 0.4321], ["N", 0.0, 0.5, 0.4185], ["N", 0.1667, 0.8333, 0.4185], ["N", 0.0, 0.0, 0.4185], ["N", 0.1667, 0.3333, 0.4185], ["N", 0.3333, 0.6667, 0.4185], ["N", 0.3333, 0.1667, 0.4185], ["N", 0.5, 0.5, 0.4185], ["N", 0.6667, 0.8333, 0.4185], ["N", 0.5, 0.0, 0.4185], ["N", 0.6667, 0.3333, 0.4185], ["N", 0.8333, 0.6667, 0.4185], ["N", 0.8333, 0.1667, 0.4185], ["Ga", 0.0, 0.5, 0.3767], ["Ga", 0.1667, 0.8333, 0.3767], ["Ga", 0.0, 0.0, 0.3767], ["Ga", 0.1667, 0.3333, 0.3767], ["Ga", 0.3333, 0.6667, 0.3767], ["Ga", 0.3333, 0.1667, 0.3767], ["Ga", 0.5, 0.5, 0.3767], ["Ga", 0.6667, 0.8333, 0.3767], ["Ga", 0.5, 0.0, 0.3767], ["Ga", 0.6667, 0.3333, 0.3767], ["Ga", 0.8333, 0.6667, 0.3767], ["Ga", 0.8333, 0.1667, 0.3767], ["N", 0.1667, 0.6667, 0.3631], ["N", 0.3333, 1.0, 0.3631], ["N", 0.1667, 0.1667, 0.3631], ["N", 0.3333, 0.5, 0.3631], ["N", 0.5, 0.8333, 0.3631], ["N", 0.5, 0.3333, 0.3631], ["N", 0.6667, 0.6667, 0.3631], ["N", 0.8333, 1.0, 0.3631], ["N", 0.6667, 0.1667, 0.3631], ["N", 0.8333, 0.5, 0.3631], ["N", 0.0, 0.8333, 0.3631], ["N", 1.0, 0.3333, 0.3631], ["H", 0.3333, 1.0, 0.3413], ["H", 0.1667, 0.1667, 0.3413], ["H", 0.3333, 0.5, 0.3413], ["H", 0.5, 0.8333, 0.3413], ["H", 0.6667, 0.6667, 0.3413], ["H", 0.6667, 0.1667, 0.3413], ["H", 0.8333, 0.5, 0.3413], ["H", 0.0, 0.8333, 0.3413], ["H", 1.0, 0.3333, 0.3413], ["Ga", 0.0102, 0.509, 0.002], ["Ga", 0.1724, 0.8382, 0.0027], ["Ga", 0.0063, 0.0034, 0.0015], ["Ga", 0.1777, 0.3426, 0.9982], ["Ga", 0.3378, 0.6716, 0.0007], ["Ga", 0.3431, 0.1725, 0.9994], ["Ga", 0.5088, 0.5074, 0.9969], ["Ga", 0.6744, 0.8413, 0.0043], ["Ga", 0.5029, 0.0048, 0.0033], ["Ga", 0.6781, 0.3409, 0.9996], ["Ga", 0.8398, 0.674, 0.9976], ["Ga", 0.8444, 0.1758, 0.9996], ["N", 0.1743, 0.6732, 0.0154], ["N", 0.337, 0.0068, 0.0152], ["N", 0.1754, 0.1731, 0.0126], ["N", 0.3417, 0.5062, 0.0129], ["N", 0.5041, 0.8377, 0.0149], ["N", 0.5093, 0.3392, 0.0124], ["N", 0.6729, 0.671, 0.0135], ["N", 0.8435, 0.0103, 0.0147], ["N", 0.6756, 0.1729, 0.0135], ["N", 0.84, 0.5081, 0.0129], ["N", 0.0032, 0.8362, 0.0143], ["N", 0.0108, 0.3412, 0.0138], ["Ga", 0.1679, 0.6673, 0.0563], ["Ga", 0.3334, 0.0013, 0.0562], ["Ga", 0.1684, 0.1681, 0.0549], ["Ga", 0.3346, 0.5004, 0.0547], ["Ga", 0.4996, 0.8331, 0.0562], ["Ga", 0.5012, 0.3344, 0.0546], ["Ga", 0.6672, 0.6656, 0.055], ["Ga", 0.8353, 0.0023, 0.0561], ["Ga", 0.6688, 0.1683, 0.0554], ["Ga", 0.8339, 0.5015, 0.055], ["Ga", 0.9994, 0.8329, 0.0556], ["Ga", 0.002, 0.3341, 0.0553], ["N", 0.0, 0.5, 0.069], ["N", 0.1667, 0.8333, 0.069], ["N", 0.0, 0.0, 0.069], ["N", 0.1667, 0.3333, 0.069], ["N", 0.3333, 0.6667, 0.069], ["N", 0.3333, 0.1667, 0.069], ["N", 0.5, 0.5, 0.069], ["N", 0.6667, 0.8333, 0.069], ["N", 0.5, 0.0, 0.069], ["N", 0.6667, 0.3333, 0.069], ["N", 0.8333, 0.6667, 0.069], ["N", 0.8333, 0.1667, 0.069], ["Ga", 0.0, 0.5, 0.1108], ["Ga", 0.1667, 0.8333, 0.1108], ["Ga", 0.0, 0.0, 0.1108], ["Ga", 0.1667, 0.3333, 0.1108], ["Ga", 0.3333, 0.6667, 0.1108], ["Ga", 0.3333, 0.1667, 0.1108], ["Ga", 0.5, 0.5, 0.1108], ["Ga", 0.6667, 0.8333, 0.1108], ["Ga", 0.5, 0.0, 0.1108], ["Ga", 0.6667, 0.3333, 0.1108], ["Ga", 0.8333, 0.6667, 0.1108], ["Ga", 0.8333, 0.1667, 0.1108], ["N", 0.1667, 0.6667, 0.1244], ["N", 0.3333, 1.0, 0.1244], ["N", 0.1667, 0.1667, 0.1244], ["N", 0.3333, 0.5, 0.1244], ["N", 0.5, 0.8333, 0.1244], ["N", 0.5, 0.3333, 0.1244], ["N", 0.6667, 0.6667, 0.1244], ["N", 0.8333, 1.0, 0.1244], ["N", 0.6667, 0.1667, 0.1244], ["N", 0.8333, 0.5, 0.1244], ["N", 0.0, 0.8333, 0.1244], ["N", 1.0, 0.3333, 0.1244], ["Ga", 0.1667, 0.6667, 0.1661], ["Ga", 0.3333, 1.0, 0.1661], ["Ga", 0.1667, 0.1667, 0.1661], ["Ga", 0.3333, 0.5, 0.1661], ["Ga", 0.5, 0.8333, 0.1661], ["Ga", 0.5, 0.3333, 0.1661], ["Ga", 0.6667, 0.6667, 0.1661], ["Ga", 0.8333, 1.0, 0.1661], ["Ga", 0.6667, 0.1667, 0.1661], ["Ga", 0.8333, 0.5, 0.1661], ["Ga", 0.0, 0.8333, 0.1661], ["Ga", 1.0, 0.3333, 0.1661], ["N", 0.0, 0.5, 0.1798], ["N", 0.1667, 0.8333, 0.1798], ["N", 0.0, 0.0, 0.1798], ["N", 0.1667, 0.3333, 0.1798], ["N", 0.3333, 0.6667, 0.1798], ["N", 0.3333, 0.1667, 0.1798], ["N", 0.5, 0.5, 0.1798], ["N", 0.6667, 0.8333, 0.1798], ["N", 0.5, 0.0, 0.1798], ["N", 0.6667, 0.3333, 0.1798], ["N", 0.8333, 0.6667, 0.1798], ["N", 0.8333, 0.1667, 0.1798], ["Ga", 0.0, 0.5, 0.2215], ["Ga", 0.1667, 0.8333, 0.2215], ["Ga", 0.0, 0.0, 0.2215], ["Ga", 0.1667, 0.3333, 0.2215], ["Ga", 0.3333, 0.6667, 0.2215], ["Ga", 0.3333, 0.1667, 0.2215], ["Ga", 0.5, 0.5, 0.2215], ["Ga", 0.6667, 0.8333, 0.2215], ["Ga", 0.5, 0.0, 0.2215], ["Ga", 0.6667, 0.3333, 0.2215], ["Ga", 0.8333, 0.6667, 0.2215], ["Ga", 0.8333, 0.1667, 0.2215], ["N", 0.1667, 0.6667, 0.2352], ["N", 0.3333, 1.0, 0.2352], ["N", 0.1667, 0.1667, 0.2352], ["N", 0.3333, 0.5, 0.2352], ["N", 0.5, 0.8333, 0.2352], ["N", 0.5, 0.3333, 0.2352], ["N", 0.6667, 0.6667, 0.2352], ["N", 0.8333, 1.0, 0.2352], ["N", 0.6667, 0.1667, 0.2352], ["N", 0.8333, 0.5, 0.2352], ["N", 0.0, 0.8333, 0.2352], ["N", 1.0, 0.3333, 0.2352], ["H", 0.3333, 1.0, 0.2569], ["H", 0.1667, 0.1667, 0.2569], ["H", 0.3333, 0.5, 0.2569], ["H", 0.5, 0.8333, 0.2569], ["H", 0.6667, 0.6667, 0.2569], ["H", 0.6667, 0.1667, 0.2569], ["H", 0.8333, 0.5, 0.2569], ["H", 0.0, 0.8333, 0.2569], ["H", 1.0, 0.3333, 0.2569], ["O", 0.3371, 0.6681, 0.6347], ["Zr", 0.0161, 0.1535, 0.6643], ["O", 0.2417, 0.1028, 0.8012], ["O", 0.1858, 0.1753, 0.916], ["O", 0.0061, 0.4033, 0.8474], ["O", 0.7613, 0.053, 0.8035], ["O", 0.1626, 0.8594, 0.7491], ["O", 0.9962, 0.5115, 0.6373], ["O", 0.4388, 0.8833, 0.6965], ["O", 0.8412, 0.6977, 0.9585], ["O", 0.7396, 0.2185, 0.8653], ["O", 0.1483, 0.8377, 0.908], ["O", 0.5423, 0.8048, 0.7998], ["Lu", 0.3785, 0.3679, 0.9282], ["O", 0.464, 0.0953, 0.7567], ["Zr", 0.0757, 0.5768, 0.8242], ["O", 0.7523, 0.9949, 0.7443], ["O", 0.8606, 0.167, 0.6366], ["Lu", 0.4681, 0.7108, 0.7179], ["O", 0.3277, 0.5245, 0.7408], ["O", 0.3901, 0.9757, 0.8612], ["Zr", 0.1782, 0.6947, 0.9369], ["O", 0.493, 0.2573, 0.9057], ["O", 0.4637, 0.9895, 0.642], ["Lu", 0.2073, 0.1464, 0.7176], ["Zr", 0.9188, 0.1104, 0.7721], ["Lu", 0.6737, 0.579, 0.668], ["O", 0.614, 0.0686, 0.9153], ["O", 0.8474, 0.696, 0.6376], ["O", 0.3822, 0.4993, 0.8901], ["O", 0.3567, 0.1857, 0.6391], ["Lu", 0.5817, 0.0037, 0.7788], ["Lu", 0.8992, 0.3805, 0.9347], ["O", 0.6855, 0.2168, 0.6924], ["Lu", 0.4584, 0.225, 0.7957], ["O", 0.9042, 0.784, 0.7493], ["O", 0.0688, 0.0103, 0.6882], ["Zr", 0.3479, 0.934, 0.7298], ["O", 0.9683, 0.2661, 0.906], ["Lu", 0.3228, 0.4819, 0.656], ["O", 0.8832, 0.2083, 0.9607], ["Zr", 0.2317, 0.8067, 0.8718], ["O", 0.6181, 0.7097, 0.6887], ["Lu", 0.1736, 0.9961, 0.9366], ["O", 0.26, 0.6421, 0.8557], ["O", 0.1701, 0.8322, 0.6364], ["Zr", 0.9998, 0.6984, 0.725], ["Lu", 0.5366, 0.1833, 0.8643], ["O", 0.8887, 0.9889, 0.913], ["Zr", 0.7149, 0.8494, 0.8209], ["O", 0.2069, 0.2978, 0.6899], ["Lu", 0.4884, 0.7272, 0.8769], ["O", 0.8182, 0.513, 0.7413], ["O", 0.7472, 0.231, 0.7527], ["Lu", 0.1559, 0.232, 0.8139], ["O", 0.7036, 0.333, 0.9586], ["O", 0.2929, 0.6085, 0.6865], ["O", 0.0038, 0.9969, 0.9612], ["O", 0.0299, 0.5322, 0.963], ["Lu", 0.8458, 0.3322, 0.6559], ["O", 0.172, 0.8395, 0.9636], ["O", 0.0033, 0.2887, 0.795], ["O", 0.0702, 0.0756, 0.7542], ["Zr", 0.3101, 0.7949, 0.6631], ["Lu", 0.1448, 0.4335, 0.8801], ["O", 0.1562, 0.8002, 0.691], ["Lu", 0.9482, 0.4251, 0.764], ["O", 0.8424, 0.0272, 0.6906], ["O", 0.5547, 0.3877, 0.7659], ["O", 0.5115, 0.502, 0.9587], ["O", 0.659, 0.3193, 0.6375], ["Lu", 0.5147, 0.8581, 0.9401], ["O", 0.5612, 0.648, 0.8433], ["Zr", 0.4212, 0.4448, 0.8471], ["O", 0.3603, 0.1662, 0.9586], ["Lu", 0.7922, 0.8409, 0.7179], ["O", 0.1007, 0.759, 0.8378], ["O", 0.0041, 0.9955, 0.6365], ["O", 0.6868, 0.8733, 0.9654], ["O", 0.5702, 0.3799, 0.6893], ["Zr", 0.0234, 0.8429, 0.6612], ["Lu", 0.7177, 0.6065, 0.7691], ["Zr", 0.7853, 0.8188, 0.9381], ["O", 0.4878, 0.0061, 0.9644], ["O", 0.3752, 0.1117, 0.7045], ["Lu", 0.774, 0.076, 0.8891], ["O", 0.0656, 0.5443, 0.9078], ["Lu", 0.1523, 0.4406, 0.7143], ["O", 0.1684, 0.5856, 0.7882], ["Zr", 0.4955, 0.1946, 0.666], ["O", 0.6222, 0.6987, 0.7463], ["O", 0.3497, 0.4347, 0.8063], ["Zr", 0.8092, 0.1613, 0.7144], ["Zr", 0.5417, 0.1764, 0.9391], ["O", 0.6167, 0.7717, 0.9136], ["O", 0.3342, 0.6937, 0.9615], ["O", 0.805, 0.747, 0.804], ["Lu", 0.3713, 0.6151, 0.7816], ["O", 0.4237, 0.8265, 0.7518], ["O", 0.966, 0.0227, 0.8076], ["Zr", 0.0254, 0.1715, 0.9368], ["O", 0.8833, 0.4663, 0.8042], ["O", 0.2094, 0.308, 0.8545], ["Lu", 0.8131, 0.2579, 0.8231], ["O", 0.5105, 0.5182, 0.6369], ["O", 0.3524, 0.7732, 0.9071], ["Lu", 0.0542, 0.9151, 0.7856], ["O", 0.0683, 0.5625, 0.7297], ["O", 0.6828, 0.913, 0.8596], ["O", 0.8785, 0.7176, 0.6927], ["O", 0.1905, 0.3345, 0.9585], ["O", 0.1526, 0.3162, 0.6354], ["O", 0.5864, 0.1528, 0.8129], ["Lu", 0.6187, 0.3095, 0.7316], ["O", 0.9902, 0.2684, 0.7394], ["O", 0.9682, 0.3005, 0.6861], ["O", 0.5005, 0.3238, 0.8393]]}, "structure_after_r2scan": {"lattice_angstrom": [[9.567, 5.524, 0.0], [-9.567, 5.524, 0.0], [0.0, 0.0, 46.901]], "sites_fractional": [["Ga", 0.9996, 0.5021, 0.5992], ["Ga", 0.1669, 0.8325, 0.5971], ["Ga", 0.9997, 0.9965, 0.5972], ["Ga", 0.1581, 0.3269, 0.5971], ["Ga", 0.33, 0.6627, 0.5965], ["Ga", 0.3306, 0.1665, 0.5997], ["Ga", 0.4977, 0.4973, 0.5978], ["Ga", 0.6645, 0.8318, 0.5914], ["Ga", 0.4927, 0.9989, 0.6025], ["Ga", 0.6612, 0.3311, 0.5981], ["Ga", 0.834, 0.6663, 0.5984], ["Ga", 0.8333, 0.1639, 0.5974], ["N", 0.1656, 0.6659, 0.5838], ["N", 0.3326, 0.001, 0.5849], ["N", 0.1646, 0.1635, 0.5841], ["N", 0.3297, 0.4952, 0.5842], ["N", 0.4983, 0.8354, 0.5853], ["N", 0.4967, 0.3317, 0.5842], ["N", 0.6655, 0.6652, 0.5842], ["N", 0.8329, 0.9973, 0.5837], ["N", 0.662, 0.1613, 0.586], ["N", 0.8292, 0.4984, 0.5847], ["N", 0.9994, 0.8308, 0.5838], ["N", 0.9962, 0.3333, 0.5837], ["Ga", 0.1655, 0.6661, 0.5427], ["Ga", 0.3337, 0.0008, 0.5435], ["Ga", 0.1675, 0.1666, 0.5429], ["Ga", 0.3326, 0.4988, 0.5428], ["Ga", 0.4981, 0.8347, 0.5427], ["Ga", 0.4994, 0.3325, 0.543], ["Ga", 0.6669, 0.6648, 0.5422], ["Ga", 0.8351, 0.0015, 0.5419], ["Ga", 0.6652, 0.1655, 0.5439], ["Ga", 0.833, 0.4995, 0.5433], ["Ga", 0.0002, 0.8328, 0.5427], ["Ga", 0.9999, 0.3343, 0.5428], ["N", 0.0, 0.5, 0.5292], ["N", 0.1667, 0.8333, 0.5292], ["N", 0.0, 0.0, 0.5292], ["N", 0.1667, 0.3333, 0.5292], ["N", 0.3333, 0.6667, 0.5292], ["N", 0.3333, 0.1667, 0.5292], ["N", 0.5, 0.5, 0.5292], ["N", 0.6667, 0.8333, 0.5292], ["N", 0.5, 0.0, 0.5292], ["N", 0.6667, 0.3333, 0.5292], ["N", 0.8333, 0.6667, 0.5292], ["N", 0.8333, 0.1667, 0.5292], ["Ga", 0.0, 0.5, 0.4875], ["Ga", 0.1667, 0.8333, 0.4875], ["Ga", 0.0, 0.0, 0.4875], ["Ga", 0.1667, 0.3333, 0.4875], ["Ga", 0.3333, 0.6667, 0.4875], ["Ga", 0.3333, 0.1667, 0.4875], ["Ga", 0.5, 0.5, 0.4875], ["Ga", 0.6667, 0.8333, 0.4875], ["Ga", 0.5, 0.0, 0.4875], ["Ga", 0.6667, 0.3333, 0.4875], ["Ga", 0.8333, 0.6667, 0.4875], ["Ga", 0.8333, 0.1667, 0.4875], ["N", 0.1667, 0.6667, 0.4738], ["N", 0.3333, 1.0, 0.4738], ["N", 0.1667, 0.1667, 0.4738], ["N", 0.3333, 0.5, 0.4738], ["N", 0.5, 0.8333, 0.4738], ["N", 0.5, 0.3333, 0.4738], ["N", 0.6667, 0.6667, 0.4738], ["N", 0.8333, 1.0, 0.4738], ["N", 0.6667, 0.1667, 0.4738], ["N", 0.8333, 0.5, 0.4738], ["N", 0.0, 0.8333, 0.4738], ["N", 1.0, 0.3333, 0.4738], ["Ga", 0.1667, 0.6667, 0.4321], ["Ga", 0.3333, 1.0, 0.4321], ["Ga", 0.1667, 0.1667, 0.4321], ["Ga", 0.3333, 0.5, 0.4321], ["Ga", 0.5, 0.8333, 0.4321], ["Ga", 0.5, 0.3333, 0.4321], ["Ga", 0.6667, 0.6667, 0.4321], ["Ga", 0.8333, 1.0, 0.4321], ["Ga", 0.6667, 0.1667, 0.4321], ["Ga", 0.8333, 0.5, 0.4321], ["Ga", 0.0, 0.8333, 0.4321], ["Ga", 1.0, 0.3333, 0.4321], ["N", 0.0, 0.5, 0.4185], ["N", 0.1667, 0.8333, 0.4185], ["N", 0.0, 0.0, 0.4185], ["N", 0.1667, 0.3333, 0.4185], ["N", 0.3333, 0.6667, 0.4185], ["N", 0.3333, 0.1667, 0.4185], ["N", 0.5, 0.5, 0.4185], ["N", 0.6667, 0.8333, 0.4185], ["N", 0.5, 0.0, 0.4185], ["N", 0.6667, 0.3333, 0.4185], ["N", 0.8333, 0.6667, 0.4185], ["N", 0.8333, 0.1667, 0.4185], ["Ga", 0.0, 0.5, 0.3767], ["Ga", 0.1667, 0.8333, 0.3767], ["Ga", 0.0, 0.0, 0.3767], ["Ga", 0.1667, 0.3333, 0.3767], ["Ga", 0.3333, 0.6667, 0.3767], ["Ga", 0.3333, 0.1667, 0.3767], ["Ga", 0.5, 0.5, 0.3767], ["Ga", 0.6667, 0.8333, 0.3767], ["Ga", 0.5, 0.0, 0.3767], ["Ga", 0.6667, 0.3333, 0.3767], ["Ga", 0.8333, 0.6667, 0.3767], ["Ga", 0.8333, 0.1667, 0.3767], ["N", 0.1667, 0.6667, 0.3631], ["N", 0.3333, 1.0, 0.3631], ["N", 0.1667, 0.1667, 0.3631], ["N", 0.3333, 0.5, 0.3631], ["N", 0.5, 0.8333, 0.3631], ["N", 0.5, 0.3333, 0.3631], ["N", 0.6667, 0.6667, 0.3631], ["N", 0.8333, 1.0, 0.3631], ["N", 0.6667, 0.1667, 0.3631], ["N", 0.8333, 0.5, 0.3631], ["N", 0.0, 0.8333, 0.3631], ["N", 1.0, 0.3333, 0.3631], ["H", 0.3333, 1.0, 0.3413], ["H", 0.1667, 0.1667, 0.3413], ["H", 0.3333, 0.5, 0.3413], ["H", 0.5, 0.8333, 0.3413], ["H", 0.6667, 0.6667, 0.3413], ["H", 0.6667, 0.1667, 0.3413], ["H", 0.8333, 0.5, 0.3413], ["H", 0.0, 0.8333, 0.3413], ["H", 1.0, 0.3333, 0.3413], ["Ga", 0.0043, 0.504, 0.0024], ["Ga", 0.1678, 0.834, 0.0029], ["Ga", 0.0007, 0.9987, 0.0013], ["Ga", 0.1712, 0.337, 0.9977], ["Ga", 0.3319, 0.667, 0.0008], ["Ga", 0.3364, 0.1672, 0.9994], ["Ga", 0.5022, 0.5016, 0.9966], ["Ga", 0.6685, 0.8363, 0.0038], ["Ga", 0.4981, 0.0007, 0.0035], ["Ga", 0.6719, 0.3362, 0.9994], ["Ga", 0.834, 0.6696, 0.9976], ["Ga", 0.8387, 0.1713, 0.0001], ["N", 0.1689, 0.6688, 0.0156], ["N", 0.3324, 0.0029, 0.0154], ["N", 0.1699, 0.1687, 0.0127], ["N", 0.3359, 0.5012, 0.0127], ["N", 0.4991, 0.8335, 0.0149], ["N", 0.5038, 0.3343, 0.0123], ["N", 0.667, 0.6662, 0.0133], ["N", 0.8376, 0.005, 0.0145], ["N", 0.6707, 0.1694, 0.0137], ["N", 0.8342, 0.5033, 0.0129], ["N", 0.9983, 0.832, 0.0143], ["N", 0.0061, 0.3368, 0.0139], ["Ga", 0.1673, 0.6669, 0.0563], ["Ga", 0.3327, 0.0009, 0.0562], ["Ga", 0.1676, 0.1676, 0.0547], ["Ga", 0.3338, 0.4996, 0.0544], ["Ga", 0.4991, 0.8326, 0.0561], ["Ga", 0.5005, 0.3338, 0.0544], ["Ga", 0.6664, 0.665, 0.0548], ["Ga", 0.8345, 0.0015, 0.0558], ["Ga", 0.668, 0.1679, 0.0554], ["Ga", 0.8329, 0.5009, 0.0549], ["Ga", 0.9987, 0.8324, 0.0555], ["Ga", 0.0017, 0.3337, 0.0552], ["N", 0.0, 0.5, 0.069], ["N", 0.1667, 0.8333, 0.069], ["N", 0.0, 0.0, 0.069], ["N", 0.1667, 0.3333, 0.069], ["N", 0.3333, 0.6667, 0.069], ["N", 0.3333, 0.1667, 0.069], ["N", 0.5, 0.5, 0.069], ["N", 0.6667, 0.8333, 0.069], ["N", 0.5, 0.0, 0.069], ["N", 0.6667, 0.3333, 0.069], ["N", 0.8333, 0.6667, 0.069], ["N", 0.8333, 0.1667, 0.069], ["Ga", 0.0, 0.5, 0.1108], ["Ga", 0.1667, 0.8333, 0.1108], ["Ga", 0.0, 0.0, 0.1108], ["Ga", 0.1667, 0.3333, 0.1108], ["Ga", 0.3333, 0.6667, 0.1108], ["Ga", 0.3333, 0.1667, 0.1108], ["Ga", 0.5, 0.5, 0.1108], ["Ga", 0.6667, 0.8333, 0.1108], ["Ga", 0.5, 0.0, 0.1108], ["Ga", 0.6667, 0.3333, 0.1108], ["Ga", 0.8333, 0.6667, 0.1108], ["Ga", 0.8333, 0.1667, 0.1108], ["N", 0.1667, 0.6667, 0.1244], ["N", 0.3333, 1.0, 0.1244], ["N", 0.1667, 0.1667, 0.1244], ["N", 0.3333, 0.5, 0.1244], ["N", 0.5, 0.8333, 0.1244], ["N", 0.5, 0.3333, 0.1244], ["N", 0.6667, 0.6667, 0.1244], ["N", 0.8333, 1.0, 0.1244], ["N", 0.6667, 0.1667, 0.1244], ["N", 0.8333, 0.5, 0.1244], ["N", 0.0, 0.8333, 0.1244], ["N", 1.0, 0.3333, 0.1244], ["Ga", 0.1667, 0.6667, 0.1661], ["Ga", 0.3333, 1.0, 0.1661], ["Ga", 0.1667, 0.1667, 0.1661], ["Ga", 0.3333, 0.5, 0.1661], ["Ga", 0.5, 0.8333, 0.1661], ["Ga", 0.5, 0.3333, 0.1661], ["Ga", 0.6667, 0.6667, 0.1661], ["Ga", 0.8333, 1.0, 0.1661], ["Ga", 0.6667, 0.1667, 0.1661], ["Ga", 0.8333, 0.5, 0.1661], ["Ga", 0.0, 0.8333, 0.1661], ["Ga", 1.0, 0.3333, 0.1661], ["N", 0.0, 0.5, 0.1798], ["N", 0.1667, 0.8333, 0.1798], ["N", 0.0, 0.0, 0.1798], ["N", 0.1667, 0.3333, 0.1798], ["N", 0.3333, 0.6667, 0.1798], ["N", 0.3333, 0.1667, 0.1798], ["N", 0.5, 0.5, 0.1798], ["N", 0.6667, 0.8333, 0.1798], ["N", 0.5, 0.0, 0.1798], ["N", 0.6667, 0.3333, 0.1798], ["N", 0.8333, 0.6667, 0.1798], ["N", 0.8333, 0.1667, 0.1798], ["Ga", 0.0, 0.5, 0.2215], ["Ga", 0.1667, 0.8333, 0.2215], ["Ga", 0.0, 0.0, 0.2215], ["Ga", 0.1667, 0.3333, 0.2215], ["Ga", 0.3333, 0.6667, 0.2215], ["Ga", 0.3333, 0.1667, 0.2215], ["Ga", 0.5, 0.5, 0.2215], ["Ga", 0.6667, 0.8333, 0.2215], ["Ga", 0.5, 0.0, 0.2215], ["Ga", 0.6667, 0.3333, 0.2215], ["Ga", 0.8333, 0.6667, 0.2215], ["Ga", 0.8333, 0.1667, 0.2215], ["N", 0.1667, 0.6667, 0.2352], ["N", 0.3333, 1.0, 0.2352], ["N", 0.1667, 0.1667, 0.2352], ["N", 0.3333, 0.5, 0.2352], ["N", 0.5, 0.8333, 0.2352], ["N", 0.5, 0.3333, 0.2352], ["N", 0.6667, 0.6667, 0.2352], ["N", 0.8333, 1.0, 0.2352], ["N", 0.6667, 0.1667, 0.2352], ["N", 0.8333, 0.5, 0.2352], ["N", 0.0, 0.8333, 0.2352], ["N", 1.0, 0.3333, 0.2352], ["H", 0.3333, 1.0, 0.2569], ["H", 0.1667, 0.1667, 0.2569], ["H", 0.3333, 0.5, 0.2569], ["H", 0.5, 0.8333, 0.2569], ["H", 0.6667, 0.6667, 0.2569], ["H", 0.6667, 0.1667, 0.2569], ["H", 0.8333, 0.5, 0.2569], ["H", 0.0, 0.8333, 0.2569], ["H", 1.0, 0.3333, 0.2569], ["O", 0.3323, 0.6579, 0.6352], ["Zr", 0.0034, 0.142, 0.6646], ["O", 0.2068, 0.093, 0.7971], ["O", 0.1657, 0.1598, 0.9157], ["O", 0.9714, 0.3758, 0.8472], ["O", 0.7243, 0.0291, 0.8022], ["O", 0.1372, 0.8535, 0.7472], ["O", 0.9896, 0.5028, 0.6374], ["O", 0.4266, 0.8716, 0.6961], ["O", 0.8262, 0.6867, 0.9587], ["O", 0.7047, 0.1959, 0.8645], ["O", 0.1198, 0.816, 0.9094], ["O", 0.5004, 0.7847, 0.8005], ["Lu", 0.3577, 0.3535, 0.9279], ["O", 0.4307, 0.0767, 0.7558], ["Zr", 0.0314, 0.5512, 0.8251], ["O", 0.7186, 0.9735, 0.742], ["O", 0.8517, 0.1592, 0.6361], ["Lu", 0.4492, 0.6958, 0.719], ["O", 0.3027, 0.5106, 0.7419], ["O", 0.3493, 0.9553, 0.8619], ["Zr", 0.1612, 0.6817, 0.9374], ["O", 0.4696, 0.2397, 0.9055], ["O", 0.4547, 0.982, 0.6417], ["Lu", 0.1852, 0.1261, 0.7189], ["Zr", 0.8806, 0.0904, 0.7709], ["Lu", 0.663, 0.5667, 0.668], ["O", 0.5957, 0.0547, 0.9156], ["O", 0.8383, 0.6886, 0.6372], ["O", 0.3537, 0.4789, 0.8897], ["O", 0.3446, 0.1772, 0.6385], ["Lu", 0.5436, 0.9818, 0.7782], ["Lu", 0.883, 0.3683, 0.9351], ["O", 0.6668, 0.2039, 0.691], ["Lu", 0.4247, 0.2052, 0.7943], ["O", 0.8766, 0.7576, 0.7493], ["O", 0.0537, 0.9965, 0.6881], ["Zr", 0.3207, 0.9155, 0.7278], ["O", 0.9444, 0.2501, 0.906], ["Lu", 0.3165, 0.4708, 0.6576], ["O", 0.8709, 0.199, 0.9613], ["Zr", 0.1967, 0.781, 0.8727], ["O", 0.5999, 0.6921, 0.6888], ["Lu", 0.158, 0.9834, 0.9366], ["O", 0.2273, 0.6202, 0.8558], ["O", 0.1619, 0.8242, 0.6366], ["Zr", 0.9781, 0.6816, 0.7248], ["Lu", 0.5013, 0.1614, 0.8631], ["O", 0.8628, 0.9733, 0.9137], ["Zr", 0.6765, 0.8262, 0.8203], ["O", 0.1878, 0.2806, 0.6914], ["Lu", 0.4598, 0.7065, 0.8769], ["O", 0.7905, 0.4918, 0.7404], ["O", 0.7172, 0.2069, 0.7521], ["Lu", 0.1183, 0.2157, 0.8135], ["O", 0.6881, 0.3222, 0.9584], ["O", 0.274, 0.5947, 0.6869], ["O", 0.9934, 0.9883, 0.9613], ["O", 0.0156, 0.5205, 0.9634], ["Lu", 0.8343, 0.3229, 0.6552], ["O", 0.1644, 0.832, 0.964], ["O", 0.9652, 0.2684, 0.7943], ["O", 0.0194, 0.0425, 0.751], ["Zr", 0.2991, 0.7818, 0.6631], ["Lu", 0.1159, 0.4131, 0.8794], ["O", 0.1449, 0.7883, 0.6914], ["Lu", 0.9155, 0.4064, 0.7636], ["O", 0.8274, 0.0143, 0.6896], ["O", 0.5225, 0.3676, 0.7647], ["O", 0.4958, 0.4883, 0.9584], ["O", 0.6492, 0.3167, 0.6375], ["Lu", 0.4982, 0.8463, 0.9397], ["O", 0.5288, 0.6274, 0.8427], ["Zr", 0.3869, 0.4236, 0.8464], ["O", 0.3465, 0.1558, 0.9587], ["Lu", 0.7749, 0.8281, 0.7179], ["O", 0.0562, 0.7288, 0.841], ["O", 0.9962, 0.9877, 0.6362], ["O", 0.6707, 0.858, 0.9648], ["O", 0.5512, 0.3674, 0.6889], ["Zr", 0.013, 0.8334, 0.661], ["Lu", 0.6882, 0.5851, 0.7686], ["Zr", 0.7608, 0.7967, 0.9369], ["O", 0.4788, 0.9983, 0.9648], ["O", 0.3578, 0.0986, 0.7033], ["Lu", 0.75, 0.0613, 0.8883], ["O", 0.047, 0.5309, 0.908], ["Lu", 0.1304, 0.4251, 0.7145], ["O", 0.1258, 0.5695, 0.7887], ["Zr", 0.4815, 0.1836, 0.6656], ["O", 0.6033, 0.687, 0.7461], ["O", 0.3098, 0.4191, 0.8066], ["Zr", 0.7855, 0.1437, 0.713], ["Zr", 0.5254, 0.1648, 0.939], ["O", 0.5899, 0.7471, 0.9134], ["O", 0.321, 0.6847, 0.9619], ["O", 0.7704, 0.7284, 0.8034], ["Lu", 0.3282, 0.5985, 0.7826], ["O", 0.3873, 0.8047, 0.7513], ["O", 0.9339, 0.0068, 0.806], ["Zr", 0.0054, 0.1554, 0.9364], ["O", 0.8428, 0.4414, 0.8044], ["O", 0.1772, 0.2832, 0.8545], ["Lu", 0.7754, 0.2329, 0.8221], ["O", 0.5027, 0.5108, 0.6366], ["O", 0.331, 0.7598, 0.9074], ["Lu", 0.0187, 0.8982, 0.7839], ["O", 0.0447, 0.5461, 0.73], ["O", 0.6552, 0.8928, 0.8597], ["O", 0.8656, 0.7054, 0.692], ["O", 0.1744, 0.3208, 0.9582], ["O", 0.1468, 0.31, 0.636], ["O", 0.5478, 0.1275, 0.8127], ["Lu", 0.5912, 0.2893, 0.7309], ["O", 0.9623, 0.253, 0.7392], ["O", 0.9504, 0.2866, 0.6857], ["O", 0.4639, 0.3016, 0.8381]]}, "definitions": "The barrier for holes is the channel's valence edge less the insulator's, and that for electrons is the insulator's conduction edge less the channel's. By our own rule, the glass's valence edge passes over one filled level for every 20 anions, which in oxides usually puts it 0.2 to 0.7 eV under the highest, and with nitrogen can put it further. Its conduction edge passes over up to as many empty levels that are spread over fewer than ten atoms.", "run_times": ["r²SCAN and HSE06 on the channel's crystal (4 atoms): 11 s on 16 vCPUs (Intel Xeon).", "melt, quench and vibrations of the glass with PET-MAD, 6 runs (100 atoms): 1,894 to 2,668 s each on 4 vCPUs (AMD EPYC).", "r²SCAN relaxation of the glass in the DFT code, 6 runs (100 atoms): 216 to 602 s each on 16 vCPUs (AMD EPYC).", "levels of the glass in the DFT code, once with HSE06 and twice with dielectric-dependent PBE0, 6 runs (100 atoms): 391 to 844 s each on 16 vCPUs (AMD EPYC, Intel Xeon).", "melt and quench of the insulator on the channel with PET-MAD, 10 runs (285 atoms): 1,438 to 1,776 s each on 16 vCPUs (AMD EPYC).", "r²SCAN relaxation of the stack in the DFT code, 10 runs (375 atoms): 479 to 1,778 s each on 16 vCPUs (AMD EPYC, Intel Xeon)."]}